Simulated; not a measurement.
{"formula": "Zr9Mo4Fe", "space_group": "P6_3/mmc", "property": "vacancy", "of": {"defect": "Fe vacancy", "charge": 0}, "method": {"name": "r²SCAN supercell, relaxed in a fixed cell", "program": "dft", "known_error": "In 25 pure metals the vacancy's energy was 0.3 eV from the measured one on average and up to 1.1 eV off; no alloy or metallic compound was checked, and of magnetic compounds only two oxides, whose O vacancies were 0.3 and 0.9 eV too high."}, "notes": ["It is in a ferromagnetic supercell of 84 atoms that repeats every 12.2 Å.", "In the compound the chemical potential of Fe is at most its element's, and wherever it is lower, the vacancy costs less by as much.", "The remaining notes are on the crystal's structure and ground state.", "r²SCAN puts the magnetic metals Cr, Fe and Co too low in energy beside many of their compounds, so one that has been made can seem unstable, most of all where that element is among its competing phases.", "r²SCAN can give a metal moments that are too large, or that the real one lacks, and can choose the wrong order."], "caution": "The crystal's structure or ground state is in some doubt; see the notes after the results.", "structure": {"cell": {"a": 8.832, "c": 8.353}, "sites": [["Zr", "6h", 0.541, 0.082, 0.25], ["Zr", "12k", 0.2007, 0.4014, 0.0585], ["Mo", "2a", 0, 0, 0], ["Mo", "6h", 0.8902, 0.7804, 0.25], ["Fe", "2c", "1/3", "2/3", 0.25]], "relaxed_in": "r²SCAN", "starting_structure": "a calculated one from the Materials Project"}, "values": {"formation_energy_with_its_atom_put_in_its_element_eV": 0.22, "the_same_with_no_atom_moved_eV": 0.4, "element_as": "ferromagnetic bcc Fe (space group Im-3m)", "change_of_net_moment_muB": -1.8}, "ground_state": {"method": "r²SCAN", "program": "dft", "energy_above_hull_meV_per_atom": 38, "magnetic_order": "ferromagnetic", "kind_of_order_is_decided_in_this_method": false}, "notes_on_the_results": {"notes": ["Relaxing moves the nearest atoms: 6 Zr by 0.06 Å inwards.", "A learned potential (PET-OMat) gave DFT its first guess, and found no other low minimum by pushing the atoms around this vacancy.", "The remaining notes are on the crystal's structure and ground state.", "The magnetic order is undecided, since the lowest states are too close to rank with confidence."]}, "run_times": {"this_property": ["The learned potential PET-OMat, relaxations of a supercell with a vacancy (83 atoms, 1 defect position): 25 s on 16 vCPUs (AMD EPYC).", "r²SCAN relaxation in a fixed cell, 2 runs (3×3×3 k-mesh, spin-polarised, 4 steps): 6.0 min (83 atoms) and 11 min (84 atoms) on 16 vCPUs (Intel Xeon).", "r²SCAN single point, 4 runs (spin-polarised): from 59 s (28 atoms, 81 k-points) to 12 min (83 atoms, 108 k-points) on 16 vCPUs (Intel Xeon), summing to 18 min.", "Together these used 9.7 vCPU-hours.", "Its runs, timed or not, include those on the perfect crystal, but not any shared ones behind its element's energy."]}}